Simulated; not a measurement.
{"formula": "BaNb2O4", "space_group": "Pbcm", "property": "point defect", "of": {"defect": "interstitial H"}, "method": {"name": "DD-RSH-CAM supercell at one k-point, with the atoms held where r²SCAN left them after a search in PBEsol, and corrected for its size", "program": "VASP 6.6.1, with our DFT code for the band gap and the permittivities, and pydefect 0.10.1 for the correction", "known_error": "Hydrogen's levels were 0.13 eV from measured ones on average in eight semiconductors."}, "notes": ["Charges from +1 to −1 were calculated, in a supercell of 112 atoms whose images lie 11.8 Å apart. There, at one mean-value k-point, away from Γ, VASP relaxed 13 defect structures with PBEsol, and then, with r²SCAN, the best at each charge that the defect held. A relaxation stops, often at its first step in the second functional, once it is predicted to gain under 4 meV more in the first or 8 meV in the second, and that gain is counted. One that runs out of steps may have up to 50 meV left. The size correction (after Kumagai and Oba) uses a static permittivity of 10.6 to 15.6 by axis.", "VASP then ran DD-RSH-CAM on three of the defect's structures and on the perfect cell, with the atoms held. Those are the states that were stable in r²SCAN or might become so, and the hybrid hasn't tested any other charge. The valence-band top is the perfect cell's highest level, moved by r²SCAN's step from its k-point to the true top, and the gap of 1.6 eV is DD-RSH-CAM's by our DFT code. DD-RSH-CAM's share of exact exchange falls from 100% at short range to 12% at long range, which is the inverse of the crystal's electronic permittivity, and is half way between at 0.4 Å. Where a band edge is made of d levels whose shell isn't full, DD-RSH-CAM's gap can be far too wide: by 1 to 3 eV in the monoxides from MnO to NiO (Liu et al., 2020, J. Phys.: Condens. Matter 32, 015502). In our tests it is 0.7 eV too wide in TiO₂, whose shell is empty, and in LiCoO₂, whose cobalt has no moment, it is 6.5 eV where HSE06 gives 4.2.", "Only its likeliest places were calculated, so a lower one may have been missed. Only the nearest neighbours are listed, so longer bonds may be left out."], "caution": "Some of these results are doubtful; see the notes after them.", "structure": {"cell": {"a": 5.12, "b": 13.248, "c": 5.907}, "sites": [["Ba", "4d", 0.2085, 0.0038, 0.25], ["Nb", "4c", 0.3481, 0.25, 0], ["Nb", "4d", 0.1533, 0.748, 0.25], ["O", "4d", 0.4815, 0.6519, 0.25], ["O", "4d", 0.4882, 0.8451, 0.25], ["O", "8e", 0.0127, 0.1513, 0.5045]], "relaxed_in": "r²SCAN", "starting_structure": "a guess, made by putting other elements into another crystal's structure, and relaxing or resizing it with learned potentials"}, "values": {"host_band_gap_eV": 1.56, "stable_charges": [1, -1], "further_charges_may_be_stable": true, "transition_levels": [{"charges": "+1/-1", "above_valence_band_eV": 0.05, "below_conduction_band_eV": 1.52}]}, "ground_state": {"method": "r²SCAN", "program": "our DFT code", "energy_above_hull_meV_per_atom": 44, "magnetic_order": "none"}, "notes_on_the_results": {"notes": ["As the Fermi level rises through the gap, the defect's charge goes from +1 to −1. (+1/−1) lies 0.05 eV above the valence-band top and 1.52 eV below the conduction-band bottom. It takes more than one electron at once, but there the charge 0 lies 0.00 eV higher by a hydrogen-like estimate, so near that a negative U isn't shown.", "Counting from the valence-band top, the study from r²SCAN's energies, in HSE06's gap of 1.5 eV, has (0/−1) shallow, about 0.041 eV from the valence-band top by a hydrogen-like model.", "At a charge of +1, it has 3 Nb at 1.77 Å and 1 O at 2.15 Å. At a charge of −1, it has 4 Ba at 2.43 to 2.84 Å and 6 O at 2.43 to 2.95 Å.", "In DD-RSH-CAM some of the charge is in a band at a charge of 0, so that state is left out.", "These further numbers aren't settled. A state at a charge of 0 isn't counted, since some of the charge is in a band. If it is counted, then by DD-RSH-CAM's own states, at +1, 0 and −1, (0/−1) lies 0.09 eV above the valence-band top. The energy of so spread a hole depends on the cell. At its one k-point, the perfect crystal's highest filled level lies 0.39 eV below the valence-band top, and the hole gains up to 0.18 eV by exchange with itself.", "A charge of 0 came out stable in r²SCAN, and here its energy is only an estimate, so the level that skips it may be false.", "The level (+1/−1) lies so near the valence-band top that the charge +1 may not be stable.", "The remaining notes are on the crystal's structure and ground state.", "At its size, the gap in r²SCAN is typically 20 to 40% too narrow, by our tests, and can be under half the real one."]}, "run_times": {"this_property": ["Our DFT code, r²SCAN DFPT permittivity and Born charges with their ground state (28 atoms, 60 k-points, further k-points of its own for the field's response): 1.7 min on 16 vCPUs (Intel Xeon).", "Our DFT code, RPA@r²SCAN dielectric matrix at one q-point with its ground state (28 atoms, 2 k-points, 1,671 empty bands, 150 eV screening cutoff): 2.5 min on 16 vCPUs (Intel Xeon).", "Our DFT code, DD-RSH-CAM single point (28 atoms, 36 k-points): 2.4 min on 32 vCPUs (Intel Xeon).", "Our DFT code, DD-RSH-CAM's screened stand-in single point with band energies (28 atoms, 36 k-points, bands at 1 k-point): 3.9 min on 32 vCPUs (Intel Xeon).", "Our DFT code, r²SCAN single point (28 atoms, 24 k-points): 14 s on 4 vCPUs (Intel Xeon).", "Our DFT code, HSE06 single point with band energies (28 atoms, 36 k-points, bands at 1 k-point): 2.5 min on 32 vCPUs (Intel Xeon).", "Our DFT code, HSE06 single point (28 atoms, 36 k-points): 2.1 min on 32 vCPUs (Intel Xeon).", "Our DFT code, r²SCAN single point with band energies (28 atoms, 64 k-points, bands at 4 k-points): 37 s on 4 vCPUs (Intel Xeon).", "Our DFT code, r²SCAN DFPT Γ-point phonons, permittivity and Born charges with their ground state (28 atoms, 60 k-points, further k-points of its own for the field's response): 2.8 min on 16 vCPUs (AMD EPYC).", "pydefect, finite-size charge corrections, 15 runs: 2 to 3 s each on 4 vCPUs, summing to 37 s.", "Its runs, timed or not, include those on the perfect crystal, and the semilocal search for the defect's structures."]}}